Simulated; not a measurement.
{"formula": "Rb2NiPd2O6", "space_group": "C2/m", "property": "effective masses", "method": {"name": "r²SCAN+U without spin–orbit coupling or phonons, as the bare bands' conductivity masses, averaged over each edge's carriers at 300 K", "program": "The DFT code and BoltzTraP2 26.3.1"}, "notes": ["A carrier's mass is the harmonic mean over directions.", "The distance to the next band is the least at one k-point, among the states within 0.1 eV of the edge.", "The masses are averaged over magnetic domains.", "The moments are held in their order, which a real crystal may have lost at 300 K. Another order, even of nearly the same energy, can halve or double a heavy mass.", "These masses can depend strongly on the U, and with the same U two codes differed by a quarter in one of our tests. Real carriers in such a crystal may hop as small polarons, which are left out.", "The remaining notes are on the crystal's structure and ground state.", "In our tests on oxides of divalent Mn or Ni, the gap in r²SCAN with a U was mostly too narrow, by up to 1.8 eV.", "r²SCAN+U can choose the wrong magnetic order, or give one to a crystal that really has none."], "caution": "Some of these results are doubtful; see the notes after them.", "values": {"electron_mass_mₑ": 2.0, "electron_masses_by_direction_mₑ": {"at 15° from [10−1]": 1.2, "along b": 1.9, "at 3° from [101]": 6.2}, "electron_density_of_states_mass_mₑ": 3.7, "effective_density_of_conduction_states_at_300_K_per_cm3": 1.8e+20, "distance_to_the_next_conduction_band_of_its_spin_eV": 0.09, "hole_mass_mₑ": 14, "hole_masses_by_direction_mₑ": {"along b": 11, "normal to the bc plane": 12, "along c": 27}, "hole_density_of_states_mass_mₑ": 19, "effective_density_of_valence_states_at_300_K_per_cm3": 2e+21, "distance_to_the_next_valence_band_of_its_spin_eV": 0.0}, "structure": {"cell": {"a": 5.348, "b": 9.28, "c": 6.556, "beta": 104.87}, "sites": [["Rb", "4g", 0, 0.1652, 0], ["Ni", "2c", 0, 0, 0.5], ["Pd", "4h", 0, 0.3339, 0.5], ["O", "4i", 0.2924, 0, 0.3396], ["O", "8j", 0.2205, 0.1706, 0.6583]], "relaxed_in": "r²SCAN+U (U = 2.4 eV on Ni)", "starting_structure": "a guess, made by putting other elements into another crystal's structure, and relaxing or resizing it with learned potentials"}, "ground_state": {"method": "r²SCAN+U", "program": "dft", "energy_above_hull_meV_per_atom": 0, "magnetic_order": "antiferromagnetic"}, "notes_on_the_results": {"notes": ["The gap of these bands, 1.59 eV, is well under HSE06's, 2.75, but HSE06 can overstate the gaps of such compounds, so either may be the nearer.", "The magnetic cell is twice as large as the crystal's primitive cell. That folds the bands, so the next band can be the same one, brought from another wavevector."], "on_the_method": {"known_error": "We have no test on magnets or on bands as narrow as its holes', whose masses depend strongly on the functional and the U, and whose real carriers often hop as small polarons."}}, "run_times": {"this_property": ["r²SCAN+U single point with band energies, 6 runs (22 atoms, 120 k-points, spin-polarised): from 13 s (bands at 2 k-points) to 59 s (bands at 267 k-points) on 16 vCPUs (AMD EPYC), summing to 4.0 min.", "BoltzTraP2, band interpolation and Boltzmann transport (22 atoms, 18 bands, 609 irreducible k-points): 18 s on 4 vCPUs (AMD EPYC).", "Together these used 66 vCPU-minutes."]}}